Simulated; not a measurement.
{"formula": "Ba12CaAu6", "space_group": "Im-3", "property": "Mössbauer parameters", "of": {"nucleus": "197Au"}, "method": {"name": "r²SCAN", "program": "dft", "known_error": "Those of linear gold(I) were 11 to 38% too small, and those of square-planar gold(III) up to 1.9 mm/s off, most of all where the measured one is near zero. These runs use the DFT code's usual PAW data, as the ground state did."}, "notes": ["The hyperfine field rests on the calculated magnetic order, leaves out its orbital and dipolar parts, which can be as large, and isn't given as a value. It has hardly been tested at this nucleus, and may be several times off.", "Spin–orbit coupling is left out, which can move the gradients at and beside Au. In our tests it moved some heavy elements' by next to nothing, and Bi's in Bi₂Se₃ by over half.", "The gradients are those of the magnetic state, whose order, uneven filling of the orbitals or slight distortion can give a site a gradient or an asymmetry that the structure's symmetry forbids.", "The line was fitted to shifts from −1.47 to +2.45 mm/s, so one outside that range may be further off.", "The remaining notes are on the crystal's structure and ground state.", "r²SCAN can give a metal moments that are too large, or that the real one lacks, and can choose the wrong order."], "caution": "The crystal's structure or ground state is in some doubt; see the notes after the results.", "structure": {"cell": {"a": 12.037}, "sites": [["Ba", "24g", 0, 0.1773, 0.3195], ["Ca", "2a", 0, 0, 0], ["Au", "12e", 0.1229, 0, 0.5]], "relaxed_in": "r²SCAN", "starting_structure": "a calculated one from the Alexandria database"}, "values": {"sites": {"Au": {"isomer_shift_mm_per_s": null, "quadrupole_splitting_mm_per_s": 2.12, "Vzz_1e21_V_per_m2": 19.8, "asymmetry": 0.21, "Vzz_axis": "along ⟨100⟩", "contact_hyperfine_field_T": null}}}, "ground_state": {"method": "r²SCAN", "program": "dft", "energy_above_hull_meV_per_atom": 36, "magnetic_order": "ferromagnetic", "kind_of_order_is_decided_in_this_method": false}, "notes_on_the_results": {"notes": ["The parameters are for atoms at rest. Velocities are for the γ ray of 77.3 keV. The splitting has the sign of eQVzz, for the ground level's tabulated quadrupole moment Q of +547 mb (Stone, IAEA, INDC(NDS)-0833, 2021).", "At Au the isomer shift comes out as +7.32 mm/s.", "At Au the calculation gives a contact hyperfine field of +21.3 T, counted as positive along the crystal's net spin moment.", "The isomer shift is against a source in Pt, from the density at the nucleus by a straight line that is fitted to the measured shifts of 12 sites. It misses those by nearly a fifth of their range, so the shift isn't given as a value.", "The remaining notes are on the crystal's structure and ground state.", "The magnetic order is undecided, since no order with opposed spins was tried."]}, "run_times": {"this_property": ["r²SCAN single point with electric field gradients (19 atoms, 6×6×6 k-mesh, spin-polarised): 4.8 min on 16 vCPUs (Intel Xeon).", "r²SCAN single point with electric field gradients on a coarser k-mesh as a check (19 atoms, 5×5×5 k-mesh, spin-polarised): 4.5 min on 4 vCPUs (Intel Xeon).", "Together these used 95 vCPU-minutes."]}}